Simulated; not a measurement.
{"formula": "Hg3PuTe2F6", "space_group": "C2/m", "property": "refractive index and optical absorption", "method": {"name": "r²SCAN+rVV10 by independent particles, moved to HSE06's gap, without excitons, local fields, phonons or spin–orbit coupling", "program": "dft", "known_error": "We have no test on magnets, and in our tests on 54 other crystals with direct gaps over 1.2 eV, it missed the refractive index measured below the gap by 3% on average."}, "notes": ["Spin–orbit coupling, which is left out, splits a partly filled f shell, and may change the gap and this spectrum markedly.", "The onsets share the error of HSE06's gap. We have no test on such magnets, and in our tests on four magnetic dioxides of actinides HSE06 missed the measured gap by 0.3 eV on average.", "Coordinates of k are in the reciprocal axes of the conventional cell.", "The remaining notes are on the crystal's structure and ground state.", "A partly filled 5f shell has several states in r²SCAN, and a calculation can end in one that is up to 0.1 eV per atom above the lowest, with another gap and another ranking of the magnetic orders.", "r²SCAN puts the filled 5f levels of plutonium too high and the empty ones too low, so the real gap may be much wider than r²SCAN's, as it was by 1.5 to 2 eV in our tests of three dioxides.", "r²SCAN+rVV10 can choose the wrong magnetic order, or give one to a crystal that really has none."], "caution": "The crystal's structure or ground state is in some doubt; see the notes after the results.", "values": {"refractive_index_at_long_wavelengths": 2.39, "electronic_permittivity": 5.73, "refractive_index_at_589_nm": 2.56, "refractive_index_at_589_nm_by_polarisation": {"at 14° from c": 2.49, "at 15° from a": 2.54, "along b": 2.65}, "birefringence_at_long_wavelengths": 0.149, "birefringence_at_589_nm": 0.162, "abbe_number": null, "onset_of_direct_absorption_at_1_per_μm_eV": 2.63, "onset_above_band_gap_eV": 0.4, "onset_of_direct_absorption_at_10_per_μm_eV": 3.45, "direct_absorption_at_589_nm_per_μm": 0, "efficiency_of_an_ideal_solar_cell_0.5_μm_thick_by_direct_absorption_percent": 7.7}, "structure": {"cell": {"a": 15.466, "b": 8.37, "c": 4.104, "beta": 118.96}, "sites": [["Hg", "2a", 0, 0, 0], ["Hg", "4f", 0.25, 0.25, 0.5], ["Pu", "2d", 0, 0.5, 0.5], ["Te", "4i", 0.177, 0, 0.0413], ["F", "4i", 0.4095, 0, 0.8524], ["F", "8j", 0.0964, 0.2914, 0.6353]], "relaxed_in": "r²SCAN+rVV10", "starting_structure": "a calculated one from the Alexandria database"}, "ground_state": {"method": "r²SCAN+rVV10", "program": "dft", "energy_above_hull_meV_per_atom": 0, "magnetic_order": "ferromagnetic", "kind_of_order_is_decided_in_this_method": false}, "notes_on_the_results": {"notes": ["Every transition is moved up by 0.93 eV, which makes the least direct gap 2.38 eV, as in HSE06. The band gap in HSE06 is 2.23 eV, and without phonons nothing is absorbed between the two.", "The transition across r²SCAN+rVV10's least direct gap, at a point near k = (0.13, 0.63, 0), is weak: its Kane energy 2|p|²/m is 0.01 eV, as a mean over polarisations. The first transition at that point whose mean Kane energy is 1 eV or more lies 1.56 eV higher.", "Some polarisation reaches 1 per μm at 2.60 eV, and at 3.37 eV all of them do, a spread of 0.77 eV. The first polarisation lies nearly perpendicular to the ab plane and the last at 6° from a, 89° apart. In between, the strongest absorption falls back to 1.4 per μm, at 2.83 eV.", "Up to 9 eV, the mean ε₂, smoothed by 0.1 eV, has peaks of 15 at 5.0 eV and 4.1 at 7.1 eV.", "The mean index rises by 0.1677 from 656 to 486 nm, for an Abbe number of 9.3, which doesn't count, since the crystal absorbs at or near those wavelengths.", "Sunlight (AM1.5G) offers 10.1 mA/cm² above the band gap of 2.23 eV, of which a film 500 nm thick on a mirror, with no reflection at its front, absorbs 4.4 by direct transitions. With only the radiative loss of a perfect absorber with that gap, a film's efficiency would be 7.7%.", "In a magnet one shift for all transitions is crude, and those within an ion's own shell, which colour many such crystals, are missing. With Pu, spin–orbit coupling could lower the edge by anything from almost nothing to about 1.2 eV, and no value from this spectrum is corrected for that. If p, d or f levels of Hg, Pu and Te form a band edge, spin–orbit coupling mixes them, which can brighten a weak or forbidden transition, though not one that parity forbids, and can shrink the spread between polarisations. r²SCAN+rVV10 misplaces the f levels of Pu, so the transitions from or to them are unreliable.", "The remaining notes are on the crystal's structure and ground state.", "The crystal's relaxation moved far from the starting structure.", "The crystal's strongest bonds, judged by their lengths, formed layers before its relaxation, and now form a three-dimensional network.", "The ground state's moments on plutonium are the spins alone, without the orbital moments that spin–orbit coupling brings. The real moments on plutonium, and their order, may be quite different, or they may vanish.", "The magnetic order is undecided, since the lowest states are too close to rank with confidence.", "The magnetic order is in doubt, since the runs that ranked the orders may have filled the orbitals differently."]}, "run_times": {"this_property": ["HSE06 single point with band energies, 2 runs (12 atoms, 36 k-points, bands at 5 k-points, spin-polarised): 6.2 to 8.2 min each on 16 vCPUs (Intel Xeon).", "PBEsol+U single point, 2 runs (12 atoms, 12 k-points, spin-polarised): 10 to 32 s each on 4 vCPUs (AMD EPYC).", "PBEsol+U search for the lowest filling of the orbitals (12 atoms, 12 k-points, spin-polarised, light settings): 37 s on 4 vCPUs (AMD EPYC).", "r²SCAN+rVV10 single point with independent-particle optics, 2 runs (12 atoms, 168 k-points, spin-polarised): 88 s (1 k-point for the optics, 30 empty bands) and 7.8 min (58 empty bands, k·p interpolation between the k-points) on 16 vCPUs (Intel Xeon).", "Together these used 6.4 vCPU-hours."]}}